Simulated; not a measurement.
{"formula": "MgIr2Sn", "space_group": "P4/mmm", "property": "Bader charges", "method": {"name": "r²SCAN, with Bader's analysis of the density", "program": "our DFT code", "known_error": "In our tests on over 100 crystals, our DFT code's and VASP's mean charges of an element differed by 0.01 e in the median, and by about 0.3 e at most, in perchlorates, where our DFT code's match a calculation with all the electrons."}, "notes": ["A Bader charge is not an oxidation state: in a salt it's usually smaller, and in an alloy it also counts how the atoms share the space.", "Our own script averages the atoms' charges, and gives any maximum of the density on a bond between two like atoms of a non-metal or metalloid to those atoms.", "Electrons between the atoms, as in an electride, count as an atom's unless the density has a maximum there.", "The values leave out spin–orbit coupling."], "caution": "The crystal's structure or ground state is in some doubt; see the notes after the results.", "structure": {"cell": {"a": 3.205, "c": 6.168}, "sites": [["Mg", "1a", 0, 0, 0], ["Ir", "2h", 0.5, 0.5, 0.2514], ["Sn", "1b", 0, 0, 0.5]], "relaxed_in": "r²SCAN", "starting_structure": "a calculated one from the Open Quantum Materials Database"}, "values": {"mean_charges_e": {"Mg": 1.63, "Ir": -1.33, "Sn": 1.02}, "mean_basin_volumes_Å3": {"Mg": 5.0, "Ir": 22.3, "Sn": 13.7}}, "ground_state": {"method": "r²SCAN", "program": "our DFT code", "energy_above_hull_meV_per_atom": 108, "magnetic_order": "none"}, "notes_on_the_results": {"notes": ["The remaining notes are on the crystal's structure and ground state.", "Another structure of this formula, one from the Materials Project in space group Fm-3m, lies 90 meV per atom below the crystal."]}, "run_times": {"this_property": ["Our DFT code, r²SCAN single point with Bader charges (4 atoms, 3,388 k-points): 30 s on 4 vCPUs (Intel Xeon)."]}}